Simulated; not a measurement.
{"formula": "Cu2SnS3", "space_group": "Fdd2", "property": "orbital make-up of the electronic states", "method": {"name": "r²SCAN, with Löwdin's projections of the states", "program": "our DFT code", "known_error": "In our tests on 61 crystals, our DFT code and VASP agreed within 0.05 eV on a centre and 1 point on a share nine times in ten, but another choice of orbitals often changes a share by 10 to 60% of itself, and typically moves a centre by 0.1 eV, or by 0.3 for an early metal's d and 0.7 for a metal's p."}, "notes": ["Our DFT code projects the states on free atoms' orbitals, made orthogonal by Löwdin's method, and our own script averages over energy, so counts and shares are approximate.", "A shell's centre is the mean energy of the middle 80% of its filled states, over all its element's atoms, and its marks are the means around their 10% and 90% points. Its count includes its share of the bonds, so a formally empty shell has one too.", "Energies are from the Fermi level, and states are counted down to −12 eV, or −17 for Sn 5s, Sn 5p and S 3p. A shell may have gaps between its marks, so its centre is a mean and needn't be a level. Weight in a distant band can pull a mark far out, and the centre too.", "Densities of states are of both spins, and are converged to about 5%, except beside narrow peaks and in dips. Those at the Fermi level are averaged over about 0.1 eV, so beside a steep edge they take in its tail.", "The rest of the states lies in shells that aren't named, such as most elements' outer s, or in no orbital, as between the atoms. Most metals' empty p shells aren't projected on, so their neighbours' counts and shares take in part of that weight.", "These states are calculated without spin–orbit coupling, which would split Sn 5p.", "The remaining notes are on the crystal's structure and ground state.", "r²SCAN puts Cu's and Ag's filled d levels too high, so such a compound's gap is typically 0.6 to 1.1 eV too narrow, and can close."], "structure": {"cell": {"a": 7.661, "b": 23.008, "c": 10.879}, "sites": [["Cu", "8a", 0, 0, 0], ["Cu", "8a", 0, 0, 0.4944], ["Cu", "16b", 0.0063, 0.1666, 0.4924], ["Sn", "16b", 0.0166, 0.3289, 0.4946], ["S", "16b", 0.0023, 0.2548, 0.8626], ["S", "16b", 0.0107, 0.0795, 0.8681], ["S", "16b", 0.0157, 0.4168, 0.8791]], "relaxed_in": "r²SCAN", "starting_structure": "a calculated one from the Alexandria database"}, "values": {"filled_shells": {"Cu 3d": {"electrons_per_atom": 9.7, "centre_eV": -2.21, "lower_mark_eV": -4.3, "upper_mark_eV": -1.1}, "Sn 5s": {"electrons_per_atom": 1.3, "centre_eV": -9.09, "lower_mark_eV": -15.0, "upper_mark_eV": -3.7}, "Sn 5p": {"electrons_per_atom": 1.9, "centre_eV": null, "lower_mark_eV": null, "upper_mark_eV": -2.1}, "S 3p": {"electrons_per_atom": 4.8, "centre_eV": -4.52, "lower_mark_eV": -6.8, "upper_mark_eV": -1.2}}, "states_at_the_fermi_level_per_eV_per_atom": 0.009, "mean_states_per_eV_per_atom_in_ranges_from_the_fermi_level": {"−1.5 to 0 eV": 0.72, "−0.3 to 0 eV": 0.21, "0 to 0.3 eV": 0.005, "0 to 1.5 eV": 0.22}, "shares_at_the_fermi_level_percent": {"Cu 3d": 48, "S 3p": 46, "Sn 5p": 2, "Sn 5s": 1, "the rest": 3}, "states_at_the_fermi_level_per_eV_per_atom_of_its_element": {"Cu 3d": 0.012, "Sn 5s": 0.001, "Sn 5p": 0.001, "S 3p": 0.008}}, "ground_state": {"method": "r²SCAN", "program": "our DFT code", "energy_above_hull_meV_per_atom": 21, "magnetic_order": "none"}, "notes_on_the_results": {"notes": ["Part of Sn 5p lies far down, among the s bands, which pull its lower mark down to −14.4 eV, and can pull its centre too, which comes out at −6.81 eV, so neither is given as a value.", "Within 1.5 eV of the Fermi level the density of states, per eV and atom and averaged over about 0.1 eV, is highest (1.44) at −1.45 eV. It stays above half of that from −2.58 to −0.88 eV, which reaches beyond those 1.5 eV. Unaveraged, it is under 0.002, as in a gap or a very light band, from about +1.37 to +1.63 eV."]}, "run_times": {"this_property": ["Our DFT code, r²SCAN single point with density of states (24 atoms, 6×6×6 k-mesh, 11×11×11 k-mesh for the density of states): 6.2 min on 16 vCPUs (AMD EPYC)."]}}